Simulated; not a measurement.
{"formula": "La2ScRh3Sb4", "space_group": "P-4m2", "property": "plasma frequency and Fermi velocity", "method": {"name": "r²SCAN", "program": "The DFT code and BoltzTraP2 26.3.1", "known_error": "In our tests on 28 metals, its plasma frequencies missed the measured ones by 13% in the median and were mostly too high, most of all in the magnets Fe and FeSn, at 1.7 and 2.6 times the measured."}, "notes": ["BoltzTraP2 interpolated the bands from 594 irreducible k-points. The sums over the Fermi surface are at 300 K, without spin–orbit coupling. The plasma frequency is Drude's, unscreened. All electrons are taken to have one mean free path λ, which isn't calculated. Correlations that make electrons heavier are left out."], "structure": {"cell": {"a": 4.542, "c": 11.168}, "sites": [["La", "2g", 0, 0.5, 0.266], ["Sc", "1a", 0, 0, 0], ["Rh", "1b", 0.5, 0.5, 0], ["Rh", "2g", 0, 0.5, 0.6151], ["Sb", "1c", 0.5, 0.5, 0.5], ["Sb", "1d", 0, 0, 0.5], ["Sb", "2g", 0, 0.5, 0.8516]], "relaxed_in": "r²SCAN", "starting_structure": "a calculated one from the Alexandria database"}, "values": {"plasma_frequency_eV": 3.02, "rms_fermi_velocity_1e5_m_per_s": 4.31, "resistivity_times_mean_free_path_1e-16_ohm_m2": 25.0, "lowest_plasma_frequency_eV": 1.46, "highest_plasma_frequency_eV": 3.56, "resistivity_times_mean_free_path_along_best_axis_1e-16_ohm_m2": 18.7, "resistivity_times_mean_free_path_along_worst_axis_1e-16_ohm_m2": 76.2}, "ground_state": {"method": "r²SCAN", "program": "dft", "energy_above_hull_meV_per_atom": 106, "magnetic_order": "none"}, "notes_on_the_results": {"notes": ["The plasma frequency is 3.56 eV in the ab plane and 1.46 along c, with a root mean square of 3.02. On their own k-mesh, these sums have 0.43 states per eV and atom at the Fermi level.", "The resistivity times λ is 18.7 × 10⁻¹⁶ Ω m² in the ab plane and 76.2 along c, with a harmonic mean of 25.0."]}, "run_times": {"this_property": ["r²SCAN single point with band energies (10 atoms, 196 k-points, bands at 42 k-points): 39 s on 4 vCPUs (Intel Xeon).", "r²SCAN single point with band energies, 6 runs (10 atoms, 196 k-points): from 17 s (bands at 105 k-points) to 72 s (bands at 320 k-points) on 16 vCPUs, summing to 3.9 min.", "BoltzTraP2, band interpolation and Boltzmann transport, 4 runs (10 atoms, 6 bands): from 2 s (42 irreducible k-points) to 5 s (594 irreducible k-points) on 4 vCPUs (Intel Xeon), summing to 13 s.", "Together these used 65 vCPU-minutes."]}}